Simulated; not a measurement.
{"material": "A free film of polar orthorhombic (Pca2₁) HfO2 with (111) faces, 5 layers of cations thick, at +3% biaxial strain, with 1 × (OH⁻ added on the polarisation's positive face and H⁺ added on its negative one) in the cell", "series": ["A free film of polar orthorhombic (Pca2₁) HfO2 with (111) faces, 5 layers of cations thick, with 1 × (OH⁻ added on the polarisation's positive face and H⁺ added on its negative one) in the cell. What changes is the strain.", "A free film of polar orthorhombic (Pca2₁) HfO2 with (111) faces, 5 layers of cations thick, at +3% biaxial strain. What changes is what cancels the polarisation's bound charge.", "A free film of a compound in the phase polar orthorhombic (Pca2₁) with (111) faces, 5 layers of cations thick, at +3% biaxial strain, with 1 × (OH⁻ added on the polarisation's positive face and H⁺ added on its negative one) in the cell. What changes is the compound."], "method": "Plane-wave PAW DFT in VASP 6.6.1, with static nuclei and a 600 eV cutoff, on a neutral periodic film of Hf20O41H2 with 14 Å of vacuum and a dipole correction. It was cut from the crystal's r²SCAN+rVV10 structure (indexed on a cell of 5.225, 5.015 and 5.038 Å at 90.0°, 90.0° and 90.0°), with a face of 7.322 × 7.459 Å at 60.8°. Energies are on a 1×2 k-mesh that is shifted off Γ. Levels are on a 2×2 one with Γ, which can miss a band's edge, and so are HSE06's energies, as differences from r²SCAN+rVV10's. One-shot HSE06 is HSE06's energy and levels on r²SCAN+rVV10's orbitals, without self-consistency. There is no vibrational energy, substrate or electrode. The learned potential PET-MAD, with an electrostatic term of ours, relaxed 792 arrangements of a face on 1 cut of the crystal, with the inside held, and then 46 whole films. It also relaxed 3 starts made from the forms that like films take at another thickness or strain, in a smaller cell or in a like compound. With steps from PET-MAD, r²SCAN+rVV10 relaxed 3 structures, and this is the lowest that keeps the phase. The others ended +0.06 and +0.20 eV from it. No larger cell was searched, and no other phase unless this film or a like one fell into it. Every atom was free, with no symmetry. The other functionals' values are single points on that structure and on its crystal's. By our own marks, a film keeps its phase if at most a twentieth of its middle layers' bonds break, as few are new, and as vectors they lie within 0.35 Å of the crystal's on average. A bond that moves by over 1.2 Å counts as broken.", "known_errors": ["We have no measured energy for this sort of ending.", "The crystals' ionisation energies in HSE06, one-shot or self-consistent, against 9 from photoemission on oxides and GaN: 7% off on average (our mark is 10%), and 3 are too large in size; the changes between them are 71% off (mark 50%), and 24 of 27 go the right way. This missed our marks.", "A search with twice the effort, from another seed, found a lower form, by over 0.02 J/m², in 3 of 34 films with an ending or moved ions that keep their phase. The largest gain was 0.09 J/m², or 8% of their mean surface energy.", "The records give the forms so found, but a film with no such start may have missed as much.", "With hydrogen on the faces, the levels depend on which of several nearly tied arrangements is lowest. In 33 of our first 94 watered films with several forms, those within 0.1 eV of each other differed by over 0.5 eV in the vacuum's step, and by up to 1.9 eV, or 30% of an ionisation energy.", "In PBEsol, Quantum ESPRESSO's energies for each area differ from VASP's by 1.1% on average, in 82 of our bare films.", "On average over the 348 of our bare HfO2 films that had both, one-shot HSE06 differs from self-consistent HSE06 by 0.3% in the energy for each area, +0.05 eV (+0.6%) in the ionisation energy and +0.13 eV (+2.5%) in the gap.", "Another code, our DFT code, with its own PAW files, puts the polar, antipolar and tetragonal crystals' r²SCAN+rVV10 energies over the monoclinic's within 2.1 meV per cation of VASP's, and within 3.5%."], "thickness_at_the_crystal's_density_nm": 1.43, "r²SCAN+rVV10_phase": "Of the 53 bonds that its middle has as cut, it has broken 0, and it has made 0 new. As vectors they lie 0.05 Å from the crystal's. The coordination there is 6.6. So it keeps its phase.", "energies": {"about": "The film's energy over that of its crystal under the same strain and the gases, for the area of its two faces, so it's their mean. The cell takes up 1 H2O, as free molecules at 0 K.", "surface_energy_J_per_m2": {"r²SCAN+rVV10": 1.411, "r²SCAN": 1.198, "PBEsol": 1.123, "LDA": 1.283, "one-shot HSE06": 1.108, "spread_as_percent_of_the_main_value": 21}, "the_compound's_usual_phase": "monoclinic (P2₁/c)", "the_film's_energy_over_that_phase's_crystal_and_the_gases_meV_per_cation": {"r²SCAN+rVV10": 532.3, "r²SCAN": 473.1, "PBEsol": 457.1, "LDA": 529.2, "one-shot HSE06": 460.0}, "its_own_crystal's_part_of_that_meV_per_cation": {"r²SCAN+rVV10": 112.7, "r²SCAN": 116.9, "PBEsol": 123.0, "LDA": 147.5, "one-shot HSE06": 130.6}, "energy_of_the_change_from_the_bare_film_eV": {"for": "each pair of charges", "r²SCAN+rVV10": -2.216, "r²SCAN": -2.085, "PBEsol": -1.91, "LDA": -2.095, "one-shot HSE06": -1.792, "methods_agree_on_the_sign": "yes"}}, "r²SCAN+rVV10_stress": {"about": "The film's stress beyond its crystal's, as the mean of its two faces. It's positive where a face would shrink, and x is along the cell's first axis.", "surface_stress_N_per_m": {"xx": 3.46, "yy": 1.9, "xy": -0.49}, "the_crystal's_own_GPa": {"xx": 9.93, "yy": 9.89, "xy": 1.19}}, "r²SCAN+rVV10_polarisation": {"the_crystal's_bound_charge_by_formal_charges": "0.74 e on each face of the cell (25 μC/cm²), positive on the bottom", "opposite_charge_of_the_moved_ions_e": 1, "cations'_mean_shift_against_the_anions_along_x_y_and_the_normal_A": {"in_the_crystal": [0.194, -0.093, -0.133], "in_the_film's_middle": [0.193, -0.104, -0.166]}, "about_that_shift": "The film's is the crystal's, plus the mean change in each middle cation's offset from the centre of the 8 anions that are its nearest in the unstrained crystal. ", "that_shift_in_the_middle_along_the_crystal's_as_percent_of_it": 108}, "levels_eV": {"the_top's_vacuum_over_the_bottom's": {"r²SCAN+rVV10": -0.87, "r²SCAN": -0.88, "PBEsol": -0.8, "LDA": -0.78}, "about_the_edges": "Against the vacuum beside each face. The film's own edges are its last filled and first empty levels, wherever in the film they lie. The crystal's edges are those of the bulk, placed by the mean potential at the middle layers' cations, so they leave out surface states and confinement.", "the_film's_own_edges": {"r²SCAN+rVV10": {"top": {"ionisation_energy": 6.04, "electron_affinity": 1.49}, "bottom": {"ionisation_energy": 6.91, "electron_affinity": 2.37}, "gap": 4.55}, "one-shot HSE06": {"top": {"ionisation_energy": 6.79, "electron_affinity": 1.09}, "bottom": {"ionisation_energy": 7.66, "electron_affinity": 1.96}, "gap": 5.7}}, "the_crystal's_edges": {"r²SCAN+rVV10": {"top": {"ionisation_energy": 6.23, "electron_affinity": 1.41}, "bottom": {"ionisation_energy": 7.11, "electron_affinity": 2.28}, "gap": 4.82}, "one-shot HSE06": {"top": {"ionisation_energy": 6.98, "electron_affinity": 0.9}, "bottom": {"ionisation_energy": 7.86, "electron_affinity": 1.78}, "gap": 6.08}}, "change_in_the_crystal's_ionisation_energy_from_the_bare_film_as_the_faces'_mean": {"r²SCAN+rVV10": -0.47, "one-shot HSE06": -0.46, "methods_agree_on_the_sign": "yes"}}, "r²SCAN+rVV10_structure": {"about": "Coordinations are Hoppe's effective ones, with their weighted bond lengths. An anion's charge is Bader's, with its hydrogens'. A face's anions are those down to 1.2 Å under its outer layer of cations.", "space_group_within_0.05_A": "P1", "its_cut_leaves_two_like_faces": false, "the_crystal": {"coordination": 6.6, "bond_A": 2.142, "bader_charge_e": 2.67, "anions": ["4 O on 3 cations at 2.11 Å, -1.33 e", "4 O on 4 cations at 2.21 Å, -1.34 e"]}, "layers_of_cations_from_the_top": {"coordination": [5.6, 6.6, 6.6, 6.5, 5.7], "bond_A": [2.121, 2.144, 2.144, 2.138, 2.119], "bader_charge_e": [2.64, 2.67, 2.67, 2.67, 2.63]}, "spacings_between_them_A": [2.854, 2.869, 2.864, 2.861], "their_changes_from_the_crystal's_percent": [-0.5, 0.1, -0.1, -0.2], "each_face's_anions_and_any_foreign_ones_inside": {"top": ["1 O on 2 cations at 2.02 Å, -1.29 e", "4 O on 3 cations at 2.18 Å, -1.34 e", "2 O on 4 cations at 2.20 Å, -1.33 e", "1 OH on 2 cations at 2.21 Å, -0.71 e"], "bottom": ["2 O on 2 cations at 2.02 Å, -1.30 e", "4 O on 3 cations at 2.15 Å, -1.33 e", "1 O on 4 cations at 2.18 Å, -1.34 e", "1 OH on 2 cations at 2.21 Å, -0.68 e"]}, "cell_A": [[7.322, 0.0, 0.0], [3.644, 6.509, 0.0], [0.0, 0.0, 29.6]], "fractional_positions": {"H": "0.3069 0.2944 0.7634; 0.9230 0.5968 0.2366", "O": "0.2599 0.2452 0.7385; 0.7528 0.9524 0.7243; 0.3160 0.8526 0.7158; 0.8126 0.3187 0.7157; 0.1647 0.6165 0.7020; 0.6828 0.6708 0.6785; 0.5256 0.2592 0.6653; 0.1496 0.1804 0.6650; 0.9472 0.9474 0.6383; 0.4176 0.6323 0.6266; 0.9957 0.5382 0.6238; 0.4929 0.9793 0.6216; 0.8170 0.3279 0.6022; 0.3416 0.3466 0.5808; 0.8076 0.8572 0.5699; 0.1945 0.9387 0.5679; 0.5978 0.6327 0.5406; 0.0661 0.3298 0.5307; 0.6551 0.2224 0.5276; 0.1518 0.6656 0.5245; 0.4725 0.0138 0.5063; 0.0021 0.0307 0.4848; 0.4638 0.5384 0.4713; 0.8451 0.6321 0.4710; 0.2500 0.3127 0.4443; 0.7209 0.0190 0.4347; 0.3178 0.9047 0.4307; 0.8108 0.3517 0.4280; 0.1318 0.7029 0.4100; 0.6630 0.7102 0.3861; 0.4854 0.3190 0.3743; 0.1191 0.2253 0.3726; 0.8945 0.0133 0.3513; 0.9804 0.5951 0.3368; 0.3732 0.7087 0.3350; 0.4799 0.0211 0.3326; 0.7508 0.3955 0.3151; 0.3181 0.3669 0.2827; 0.7806 0.9158 0.2787; 0.1230 0.0268 0.2773; 0.8757 0.5260 0.2566", "Hf": "0.9874 0.9958 0.7019; 0.0005 0.4602 0.6934; 0.4841 0.0062 0.6933; 0.4812 0.5378 0.6910; 0.6789 0.6693 0.6033; 0.6604 0.1598 0.6012; 0.1537 0.2047 0.5955; 0.1397 0.6996 0.5939; 0.3369 0.3498 0.5066; 0.3251 0.8363 0.5026; 0.8064 0.8956 0.4993; 0.7966 0.3863 0.4977; 0.9959 0.0404 0.4121; 0.9858 0.5228 0.4064; 0.4559 0.0668 0.4008; 0.4634 0.5814 0.4000; 0.6735 0.7123 0.3134; 0.6071 0.2121 0.3102; 0.0813 0.8093 0.3069; 0.0964 0.2859 0.3021"}}, "run_times": ["a crystal's r²SCAN+rVV10 relaxation in VASP, with steps from PET-MAD, 2 runs (12 atoms): 430 to 818 s each on 8 vCPUs (AMD EPYC).", "a search of the faces with the learned potential PET-MAD, 5 runs (60 to 63 atoms): 247 to 501 s each on 16 vCPUs (AMD EPYC, Intel Xeon).", "a film's r²SCAN+rVV10 relaxation in VASP, with steps from PET-MAD, 5 runs (60 to 63 atoms): 595 to 1,846 s each on 16 vCPUs (AMD EPYC, Intel Xeon).", "relaxations with the learned potential PET-MAD, 3 runs (60 to 63 atoms): 47 to 167 s each on 8 vCPUs (AMD EPYC).", "a film's single points in VASP, in r²SCAN+rVV10, r²SCAN, PBEsol and the LDA, with Bader's charges by critic2, 2 runs (60 to 63 atoms): 850 to 2,032 s each on 16 vCPUs (Intel Xeon).", "a film's one-shot HSE06 single point in VASP, after one in r²SCAN+rVV10, 2 runs (60 to 63 atoms): 1,153 to 1,823 s each on 16 vCPUs (AMD EPYC, Intel Xeon).", "a crystal's single points in VASP, in r²SCAN+rVV10, r²SCAN, PBEsol and the LDA, with Bader's charges by critic2, 3 runs (12 atoms): 207 to 260 s each on 8 vCPUs (AMD EPYC).", "a crystal's one-shot HSE06 single point in VASP, after one in r²SCAN+rVV10, 4 runs (12 atoms): 124 to 280 s each on 8 vCPUs (AMD EPYC).", "a crystal's r²SCAN+rVV10 relaxation in VASP, with steps from PET-MAD (12 atoms): 473 s on 16 vCPUs (AMD EPYC).", "a crystal's single points in VASP, in r²SCAN+rVV10, r²SCAN, PBEsol and the LDA, with Bader's charges by critic2 (12 atoms): 176 s on 16 vCPUs (AMD EPYC).", "a molecule's r²SCAN+rVV10 relaxation in VASP, and its single points in the other functionals (3 atoms): 457 s on 16 vCPUs (AMD EPYC)."]}